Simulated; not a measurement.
{"formula": "Rb3NdBi2Se6", "space_group": "C2/m", "property": "electric field gradients and quadrupole couplings", "method": {"name": "r²SCAN+rVV10", "program": "our DFT code", "known_error": "In our tests on 74 crystals, 83 quadrupole couplings of various elements lay typically 10% from the measured ones, and within 25% four times in five, though small ones can be far off."}, "notes": ["The gradients are for atoms at rest. Vzz is the tensor's principal value of largest size. A coupling is the size of eQVzz/h, for the isotope's tabulated quadrupole moment Q (Stone, IAEA, INDC(NDS)-0833, 2021, and for Bi arXiv:2503.19488). A site's number counts its element's sites in the structure's order. The gradients are calculated with harder PAW data than usual, which can change the gradients at elements other than Bi by about a tenth.", "Spin–orbit coupling is left out, which can move the gradients at and beside Bi. In our tests it moved some heavy elements' by next to nothing, and Bi's in Bi₂Se₃ by over half.", "Any hyperfine field from the 4f moments of Nd is left out.", "The remaining notes are on the crystal's structure and ground state.", "Nd is calculated as trivalent, with its 4f electrons held in the core, so their moment and levels are left out. Its PAW file is pslibrary's, regenerated with an added f projector that was set by agreement with VASP.", "Without spin–orbit coupling, the gap in r²SCAN+rVV10 of a compound of Pb, Bi or Po can be far wider than the real one, as it is in PbTe and Bi₂Te₃.", "With spin–orbit coupling a gap in r²SCAN+rVV10 is usually too narrow, so it needn't be nearer the real one than the gap without.", "The ground state's values with spin–orbit coupling are our DFT code's without it, plus the changes that VASP finds in r²SCAN, since our DFT code can't add it with our PAW files that hold 4f electrons in the core."], "caution": "The crystal's structure or ground state is in some doubt; see the notes after the results.", "structure": {"cell": {"a": 7.464, "b": 12.932, "c": 8.299, "beta": 107.44}, "sites": [["Rb", "2a", 0, 0, 0], ["Rb", "4g", 0, 0.3328, 0], ["Nd", "2d", 0, 0.5, 0.5], ["Bi", "4h", 0, 0.1666, 0.5], ["Se", "4i", 0.2334, 0, 0.7047], ["Se", "8j", 0.2357, 0.3326, 0.7044]], "relaxed_in": "r²SCAN+rVV10", "starting_structure": "a calculated one from the Alexandria database"}, "values": {"sites": {"Rb1": {"Vzz_1e21_V_per_m2": -4.64, "asymmetry": 0.08, "isotope": "87Rb", "quadrupole_coupling_size_MHz": 15.0, "highest_NQR_line_MHz": 7.49}, "Rb2": {"Vzz_1e21_V_per_m2": -4.56, "asymmetry": 0.06, "isotope": "87Rb", "quadrupole_coupling_size_MHz": 14.7, "highest_NQR_line_MHz": 7.36}, "Nd": {"Vzz_1e21_V_per_m2": null}, "Bi": {"Vzz_1e21_V_per_m2": -2.47, "asymmetry": 0.1, "Vzz_axis": "at 54° to its shortest bond (to Se)", "isotope": "209Bi", "quadrupole_coupling_size_MHz": 25.2, "highest_NQR_line_MHz": 4.2}, "Se1": {"Vzz_1e21_V_per_m2": -13.9, "asymmetry": 0.14}, "Se2": {"Vzz_1e21_V_per_m2": -13.8, "asymmetry": 0.15}}}, "ground_state": {"method": "r²SCAN+rVV10", "program": "our DFT code", "energy_above_hull_meV_per_atom": 0, "magnetic_order_without_4f_moments": "none"}, "notes_on_the_results": {"notes": ["In 10²¹ V/m², Vzz comes out as +4.19 (asymmetry 0.00) at Nd. That isn't given as a value, since the 4f electrons are frozen as a round shell, which leaves out their own gradient.", "By Löwdin's projections, Bi's p orbital along the axis of Vzz holds 0.76 electrons, and the two across it 0.74 each on average. These counts move charge from anions to cations, so they compare only between sites with like neighbours, and to about 0.03 electron. In our tests an imbalance of under 0.2 electron followed the gradient poorly.", "The remaining notes are on the crystal's structure and ground state.", "The ground state's band edges weren't searched for again with spin–orbit coupling, so its gap with that may be too wide."]}, "run_times": {"this_property": ["Our DFT code, r²SCAN+rVV10 single point with electric field gradients (12 atoms, 100 k-points, 800 eV cutoff): 33 s on 16 vCPUs (Intel Xeon).", "Our DFT code, r²SCAN+rVV10 single point (12 atoms, 100 k-points): 18 s on 16 vCPUs (Intel Xeon).", "Together these used 14 vCPU-minutes."]}}